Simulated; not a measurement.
{"formula": "SrLaNiRuO6", "space_group": "Pc", "property": "refractive index and optical absorption", "method": {"name": "r²SCAN+U by independent particles, moved to HSE06's gap, without excitons, local fields, phonons or spin–orbit coupling", "program": "dft", "known_error": "We have no test on magnets, and in our tests on 54 other crystals with direct gaps over 1.2 eV, it missed the refractive index measured below the gap by 3% on average."}, "notes": ["In a magnet one shift for all transitions is crude, and those within an ion's own shell, which colour many such crystals, are missing. r²SCAN+U misplaces the f levels of La, so the transitions from or to them are unreliable.", "The onsets share the error of HSE06's gap. In our tests on 44 magnetic insulators of 3d metals, HSE06 missed the measured gap, mostly an edge of absorption, by 0.7 eV on average, and was usually too wide.", "The remaining notes are on the crystal's structure and ground state.", "r²SCAN+U can choose the wrong magnetic order, or give one to a crystal that really has none."], "caution": "Some of these results are doubtful; see the notes after them.", "values": {"refractive_index_at_long_wavelengths": 2.38, "electronic_permittivity": 5.68, "refractive_index_at_589_nm": 2.55, "refractive_index_at_589_nm_by_polarisation": {"at 14° from c": 2.53, "at 21° from a": 2.54, "along b": 2.57}, "birefringence_at_long_wavelengths": 0.025, "birefringence_at_589_nm": 0.045, "abbe_number": null, "onset_of_direct_absorption_at_1_per_μm_eV": 2.71, "onset_above_band_gap_eV": 0.06, "onset_of_direct_absorption_at_10_per_μm_eV": 2.97, "direct_absorption_at_589_nm_per_μm": 0, "efficiency_of_an_ideal_solar_cell_0.5_μm_thick_by_direct_absorption_percent": 8.3}, "structure": {"cell": {"a": 5.558, "b": 5.57, "c": 9.639, "beta": 125.3}, "sites": [["Sr", "2a", 0, 0.2232, 0], ["La", "2a", 0.488, 0.2863, 0.4989], ["Ni", "2a", 0.2438, 0.2465, 0.7498], ["Ru", "2a", 0.7447, 0.2473, 0.2499], ["O", "2a", 0.0657, 0.044, 0.2889], ["O", "2a", 0.4433, 0.4654, 0.2195], ["O", "2a", 0.5051, 0.0336, 0.7123], ["O", "2a", 0.56, 0.2624, 0.0064], ["O", "2a", 0.9174, 0.2407, 0.494], ["O", "2a", 0.9932, 0.478, 0.7823]], "relaxed_in": "r²SCAN+U (U = 2.4 eV on Ni)", "starting_structure": "a calculated one from the Materials Project"}, "ground_state": {"method": "r²SCAN+U", "program": "dft", "energy_above_hull_meV_per_atom": 0, "magnetic_order": "antiferromagnetic"}, "notes_on_the_results": {"notes": ["Every transition is moved up by 1.25 eV, which makes the least direct gap 2.70 eV, as in HSE06. The band gap in HSE06 is 2.65 eV, and without phonons nothing is absorbed between the two.", "The transition across r²SCAN+U's least direct gap is forbidden or nearly so: its Kane energy 2|p|²/m is under 0.01 eV. The first transition at that point whose mean Kane energy is 1 eV or more lies 3.04 eV higher.", "The polarisations' onsets lie close together: their spread, from where one reaches 1 per μm to where all do, is 0.04 eV.", "Up to 10 eV, the mean ε₂, smoothed, has peaks of 2.4 at 3.1 eV, 6.1 at 4.2 eV and 4.8 at 5.4 eV.", "The mean index rises by 0.1893 from 656 to 486 nm, for an Abbe number of 8.2, which doesn't count, since the crystal absorbs at or near those wavelengths.", "Sunlight (AM1.5G) offers 4.5 mA/cm² above the band gap of 2.65 eV, of which a film 500 nm thick on a mirror, with no reflection at its front, absorbs 3.8. With only the radiative loss of a perfect absorber with that gap, a film's efficiency would be 8.3%.", "HSE06 can hold up moments and open a false gap in a compound of a 4d or 5d metal that is really a metal, as many ruthenates and molybdates are.", "The remaining notes are on the crystal's structure and ground state.", "The crystal has moments on Ru, which has no U, and in our tests on such compounds the gap in r²SCAN+U was typically a third of HSE06's.", "The ground state leaves out spin–orbit coupling, which is strong on Ru, and can change or remove the moments, and with them the order and any gap."]}, "run_times": {"this_property": ["HSE06 single point with band energies (40 atoms, 18 k-points, bands at 9 k-points, spin-polarised): 3.5 min on 32 vCPUs (AMD EPYC).", "r²SCAN+U single point with independent-particle optics, 2 runs (40 atoms, 80 k-points, spin-polarised): 3.7 min (1 k-point for the optics, 158 empty bands) and 1.7 h (218 empty bands) on 16 vCPUs (AMD EPYC).", "Together these used 30 vCPU-hours."]}}